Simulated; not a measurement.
{"formula": "Mg2HfFe9", "space_group": "R-3m", "property": "Bader charges", "method": {"name": "r²SCAN, with Bader's analysis of the density", "program": "our DFT code", "known_error": "In our tests on over 100 crystals, our DFT code's and VASP's mean charges of an element differed by 0.01 e in the median, and by about 0.3 e at most, in perchlorates, where our DFT code's match a calculation with all the electrons."}, "notes": ["Sites are numbered by element in the order of the structure's list, and are given only where an element's atoms differ by 0.05 e or more.", "A Bader charge is not an oxidation state: in a salt it's usually smaller, and in an alloy it also counts how the atoms share the space.", "Our own script averages the atoms' charges, and gives any maximum of the density on a bond between two like atoms of a non-metal or metalloid to those atoms.", "Electrons between the atoms, as in an electride, count as an atom's unless the density has a maximum there.", "The values leave out spin–orbit coupling.", "The remaining notes are on the crystal's structure and ground state.", "r²SCAN puts the magnetic metals Cr, Fe and Co too low in energy beside many of their compounds, so one that has been made can seem unstable, most of all where that element is among its competing phases.", "r²SCAN can give a metal moments that are too large, or that the real one lacks, and can choose the wrong order."], "structure": {"cell": {"a": 4.93, "c": 23.925}, "sites": [["Mg", "6c", 0, 0, 0.1434], ["Hf", "3a", 0, 0, 0], ["Fe", "3b", 0, 0, 0.5], ["Fe", "6c", 0, 0, 0.3331], ["Fe", "18h", 0.1669, 0.8331, 0.25]], "relaxed_in": "r²SCAN", "starting_structure": "a calculated one from the Alexandria database"}, "values": {"mean_charges_e": {"Mg": 1.56, "Hf": 1.59, "Fe": -0.52}, "charges_of_unlike_sites_e": {"Fe1": -0.83, "Fe2": -0.38, "Fe3": -0.52}, "mean_basin_volumes_Å3": {"Mg": 5.8, "Hf": 15.0, "Fe": 15.7}}, "ground_state": {"method": "r²SCAN", "program": "our DFT code", "energy_above_hull_meV_per_atom": 143, "magnetic_order": "ferromagnetic"}, "run_times": {"this_property": ["Our DFT code, r²SCAN single point with Bader charges (12 atoms, 784 k-points, spin-polarised): 29 s on 16 vCPUs (AMD EPYC)."]}}